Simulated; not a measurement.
{"formula": "RbTl2UCl6", "space_group": "R3", "property": "electric field gradients and quadrupole couplings", "method": {"name": "r²SCAN+U (U = 1 eV on uranium)", "program": "dft", "known_error": "In our tests on 74 crystals, none a known magnet or with a U, 83 quadrupole couplings lay typically 10% from the measured ones, but small ones can be far off, and in four salts with nearly degenerate d orbitals Fe's Mössbauer splittings were mostly 1.6 to 3 times too large."}, "notes": ["The gradients are for atoms at rest. Vzz is the tensor's principal value of largest size. A coupling is the size of eQVzz/h, for the isotope's tabulated quadrupole moment Q (Stone, IAEA, INDC(NDS)-0833, 2021). A site's number counts its element's sites in the structure's order.", "Spin–orbit coupling is left out, which can move the gradients at and beside Tl and U. In our tests it moved some heavy elements' by next to nothing, and Bi's in Bi₂Se₃ by over half.", "We haven't compared a gradient at Tl1 and Tl2 with measurement, so the known error doesn't cover it.", "The gradients are those of the magnetic state, whose order, uneven filling of the orbitals or slight distortion can give a site a gradient or an asymmetry that the structure's symmetry forbids. Where it makes a site's atoms differ, the largest is given. An NQR line leaves out the hyperfine field of that order, which would split it.", "The remaining notes are on the crystal's structure and ground state.", "The ground state's moments on uranium are the spins alone, without the orbital moments that spin–orbit coupling brings. The real moments on uranium, and their order, may be quite different, or they may vanish.", "In our tests on UO₂, CeO₂ and CeF₃, the gap in r²SCAN+U was about 1 to 3 eV too narrow (against the measured gaps in Chen and Kaltsoyannis, J. Phys. Chem. C 126, 11426, 2022; Lukens et al., Chemical Science, 2023; and Itoh et al., Journal of Luminescence, 2009).", "With spin–orbit coupling a gap in r²SCAN+U is usually too narrow, so it needn't be nearer the real one than the gap without.", "r²SCAN+U can choose the wrong magnetic order, or give one to a crystal that really has none."], "caution": "Some of these results are doubtful; see the notes after them.", "values": {"sites": {"Rb": {"Vzz_1e21_V_per_m2": 1.8, "asymmetry": 0.0, "isotope": "87Rb", "quadrupole_coupling_size_MHz": 5.82, "highest_NQR_line_MHz": 2.91}, "Tl1": {"Vzz_1e21_V_per_m2": 4.61, "asymmetry": 0.0}, "Tl2": {"Vzz_1e21_V_per_m2": -0.44, "asymmetry": 0.0}, "U": {"Vzz_1e21_V_per_m2": null}, "Cl1": {"Vzz_1e21_V_per_m2": -2.45, "asymmetry": 0.46, "Vzz_axis": "at 89° to its shortest bond (to U)", "isotope": "35Cl", "quadrupole_coupling_size_MHz": 4.85, "highest_NQR_line_MHz": 2.51}, "Cl2": {"Vzz_1e21_V_per_m2": -2.3, "asymmetry": 0.98, "isotope": "35Cl", "quadrupole_coupling_size_MHz": 4.54, "highest_NQR_line_MHz": 2.61}}}, "structure": {"cell": {"a": 7.968, "c": 19.894}, "sites": [["Rb", "3a", 0, 0, 0], ["Tl", "3a", 0, 0, 0.212], ["Tl", "3a", 0, 0, 0.7219], ["U", "3a", 0, 0, 0.5104], ["Cl", "9b", 0.0047, 0.7348, 0.6006], ["Cl", "9b", 0.0614, 0.3439, 0.1068]], "relaxed_in": "r²SCAN+U (U = 1 eV on uranium)", "starting_structure": "a calculated one from the Alexandria database"}, "ground_state": {"method": "r²SCAN+U", "program": "dft", "energy_above_hull_meV_per_atom": 42, "magnetic_order": "ferromagnetic", "kind_of_order_is_decided_in_this_method": false}, "notes_on_the_results": {"notes": ["In 10²¹ V/m², Vzz comes out as +2.17 (asymmetry 0.00) at U. That isn't given as a value, since the f shell may be partly filled, and this calculation can't be relied on for which of its orbitals are filled.", "By Löwdin's projections, Cl1's p orbital along the axis of Vzz holds 1.88 electrons, and the two across it 1.81 each on average; Cl2's p orbital along the axis of Vzz holds 1.88 electrons, and the two across it 1.81 each on average. These counts move charge from anions to cations, so they compare only between sites with like neighbours, and to about 0.03 electron. In our tests an imbalance of under 0.2 electron followed the gradient poorly.", "Where the asymmetry is near 1, Vzz's sign and axis say little.", "The remaining notes are on the crystal's structure and ground state.", "The magnetic order is undecided, since the lowest states are too close to rank with confidence. The spins lie 8.0 Å or more apart and hardly couple, so they would be paramagnetic at all but the lowest temperatures.", "The electrons with a U may settle in several states, and this is the lowest that a search found in this cell."]}, "run_times": {"this_property": ["r²SCAN+U single point with electric field gradients (10 atoms, 128 k-points, spin-polarised): 35 s on 16 vCPUs (Intel Xeon).", "r²SCAN+U single point (10 atoms, 128 k-points, spin-polarised): 51 s on 16 vCPUs (Intel Xeon).", "Together these used 23 vCPU-minutes."]}}